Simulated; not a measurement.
{"formula": "Cs3PbGe2Br9", "space_group": "P-3m1", "property": "effective masses", "method": {"name": "r²SCAN+rVV10 without spin–orbit coupling or phonons, as the bare bands' conductivity masses, averaged over each edge's carriers at 300 K", "program": "The DFT code and BoltzTraP2 26.3.1"}, "notes": ["A carrier's mass is the harmonic mean over directions.", "The distance to the next band is the least at one k-point, among the states within 0.1 eV of the edge.", "Spin–orbit coupling on its heavy atoms can change the masses markedly.", "The remaining notes are on the crystal's structure and ground state.", "The ground state's two gaps alone don't show whether spin–orbit coupling has inverted the bands.", "Without spin–orbit coupling, the gap in r²SCAN+rVV10 of a compound of Pb, Bi or Po can be far wider than the real one, as it is in PbTe and Bi₂Te₃.", "With spin–orbit coupling a gap in r²SCAN+rVV10 is usually too narrow, unless the bands are inverted, so it needn't be nearer the real one than the gap without."], "caution": "Some of these results are doubtful; see the notes after them.", "values": {"electron_mass_mₑ": 0.25, "electron_masses_by_direction_mₑ": {"in the ab plane": 0.26, "along c": 0.24}, "electron_density_of_states_mass_mₑ": 0.71, "effective_density_of_conduction_states_at_300_K_per_cm3": 1.5e+19, "conduction_bottom_at": "A", "distance_to_the_next_conduction_band_eV": 0.0, "hole_mass_mₑ": 0.1, "hole_masses_by_direction_mₑ": {"in the ab plane": 0.099, "along c": 0.1}, "hole_density_of_states_mass_mₑ": 0.092, "effective_density_of_valence_states_at_300_K_per_cm3": 7e+17, "valence_top_at": "A", "distance_to_the_next_valence_band_eV": 2.1}, "structure": {"cell": {"a": 7.94, "c": 9.739}, "sites": [["Cs", "1a", 0, 0, 0], ["Cs", "2d", "1/3", "2/3", 0.3289], ["Pb", "1b", 0, 0, 0.5], ["Ge", "2d", "1/3", "2/3", 0.8425], ["Br", "3e", 0.5, 0, 0], ["Br", "6i", 0.1732, 0.8268, 0.6761]], "relaxed_in": "r²SCAN+rVV10", "starting_structure": "a calculated one from the Alexandria database"}, "ground_state": {"method": "r²SCAN+rVV10", "program": "dft", "energy_above_hull_meV_per_atom": 18, "magnetic_order": "none"}, "notes_on_the_results": {"notes": ["Two bands meet at the conduction bottom, to within 5 meV."], "on_the_method": {"known_error": "Spin–orbit coupling takes much of this crystal's gap, so these masses can be far off, which our tests don't cover."}}, "run_times": {"this_property": ["r²SCAN+rVV10 single point with band energies, 6 runs (15 atoms, 4×4×4 k-mesh): from 12 s (bands at 20 k-points) to 85 s (bands at 320 k-points) on 16 vCPUs (Intel Xeon), summing to 4.3 min.", "BoltzTraP2, band interpolation and Boltzmann transport (15 atoms, 4 bands, 594 irreducible k-points): 27 s on 4 vCPUs (Intel Xeon).", "Together these used 70 vCPU-minutes."]}}